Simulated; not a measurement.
{"formula": "Sn2B2O5", "space_group": "P1", "property": "band gap under pressure", "method": {"name": "r²SCAN, from cells of slightly less and more volume with the shape and atoms relaxed, at 0 K", "program": "dft", "known_error": "In our tests of r²SCAN on nine mostly stiff crystals without moments, the gap's dE/d ln V was on average 1.0 eV from the measured one and its dE/dP 7 meV per GPa, though a soft crystal's error per GPa can be many times that."}, "notes": ["The slopes leave out spin–orbit coupling, which can change them.", "The remaining notes are on the crystal's structure and ground state.", "The gap in r²SCAN is typically 20 to 30% too narrow, by our tests."], "caution": "Some of these results are doubtful; see the notes after them.", "values": {"gap_slope_with_pressure_meV_per_GPa": null, "gap_slope_with_log_volume_eV": null, "least_direct_gap_slope_with_log_volume_eV": null, "hydrostatic_bulk_modulus_GPa": 47.5}, "structure": {"cell": {"a": 6.851, "b": 7.158, "c": 7.808, "alpha": 76.76, "beta": 77.17, "gamma": 72.99}, "sites": [["Sn", "1a", 0, 0, 0], ["Sn", "1a", 0.003, 0.0504, 0.5154], ["Sn", "1a", 0.1807, 0.5266, 0.3263], ["Sn", "1a", 0.5665, 0.9472, 0.8605], ["Sn", "1a", 0.6698, 0.468, 0.648], ["Sn", "1a", 0.7456, 0.4684, 0.179], ["B", "1a", 0.0379, 0.6313, 0.7962], ["B", "1a", 0.1864, 0.2974, 0.6969], ["B", "1a", 0.1968, 0.3375, 1.0013], ["B", "1a", 0.4974, 0.8446, 0.3984], ["B", "1a", 0.5226, 0.1455, 0.1619], ["B", "1a", 0.533, 0.1466, 0.4837], ["O", "1a", 0.0143, 0.259, 0.0804], ["O", "1a", 0.0453, 0.1679, 0.7296], ["O", "1a", 0.0676, 0.5101, 0.6732], ["O", "1a", 0.1181, 0.5547, 0.9507], ["O", "1a", 0.3061, 0.2517, 0.8409], ["O", "1a", 0.3227, 0.2792, 0.521], ["O", "1a", 0.3335, 0.3052, 0.1322], ["O", "1a", 0.4745, 0.9525, 0.2322], ["O", "1a", 0.5006, 0.6479, 0.4407], ["O", "1a", 0.5268, 0.9387, 0.5238], ["O", "1a", 0.6173, 0.2021, 0.2935], ["O", "1a", 0.6654, 0.1646, 0.6024], ["O", "1a", 0.6719, 0.1241, 0.9962], ["O", "1a", 0.903, 0.4072, 0.4052], ["O", "1a", 0.9259, 0.8256, 0.7657]], "relaxed_in": "r²SCAN", "starting_structure": "a guess, made by putting other elements into another crystal's structure, and relaxing or resizing it with learned potentials"}, "ground_state": {"method": "r²SCAN", "program": "dft", "energy_above_hull_meV_per_atom": 31, "band_gap_eV": 2.62, "band_gap_with_spin_orbit_eV": 2.6, "magnetic_order": "none"}, "notes_on_the_results": {"notes": ["With 2% less and more volume (steps of 0.02 in ln V), and the shape and atoms relaxed, the pressure changes by +0.99 and −0.91 GPa, which is a bulk modulus of 47.5 GPa. Each 1% of volume changes a by 0.30%, b by 0.51% and c by 0.27%, and the angles too.", "The r²SCAN gap changes by −51 meV when squeezed and by +60 meV when stretched. Those make no single slope. The squeezed side alone gives a dE/d ln V of 2.56 eV and the stretched side 3.01, and neither counts as a result.", "The least direct gap changes by −53 meV when squeezed and by +63 meV when stretched. Those make no single slope. The squeezed side alone gives a dE/d ln V of 2.63 eV and the stretched side 3.13, and neither counts as a result."]}, "run_times": {"this_property": ["r²SCAN relaxation in a fixed cell, 9 runs (27 atoms, 120 k-points): from 68 s (5 steps) to 1.8 min (7 steps) on 16 vCPUs (AMD EPYC), summing to 14 min.", "r²SCAN single point with band energies, 3 runs (27 atoms, 36 k-points, bands at 70 k-points): 17 to 20 s each on 16 vCPUs (AMD EPYC), summing to 57 s.", "Together these used 3.9 vCPU-hours."]}}